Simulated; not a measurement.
{"formula": "CdSnAs2", "space_group": "I-42d", "property": "sound speeds, the Debye temperature, and rough estimates of the thermal conductivity", "method": {"name": "Christoffel's equation for sound, starting from the crystal as relaxed in r²SCAN+rVV10", "program": "dft", "run_in": "r²SCAN+rVV10", "by_quantity": ["Debye temperature, longitudinal speed of sound, transverse speed of sound: r²SCAN+rVV10, from the elastic constants"], "in_general": "The elastic constants, from strained cells in the ground state's own method, give the speeds and the Debye temperature. Cahill's model gives the conductivity of a glass, and Slack's formula a rough one for the crystal, with no scattering calculated and the anharmonicity guessed from Poisson's ratio. In our test on 51 measured crystals, with r²SCAN's elastic constants, Slack's was typically off by a factor of 2.6, either way. The ground state's own program gives the stresses. Our own scripts fit the elastic constants to them, and apply the published formulas."}, "values": {"longitudinal_sound_speed_of_a_polycrystal_in_km/s": 4.02, "shear_sound_speed_of_a_polycrystal_in_km/s": 2.12, "Debye_mean_of_the_sound_speeds_in_km/s": 2.34, "highest_sound_speed_in_any_direction_in_km/s": 4.29, "lowest_sound_speed_in_any_direction_in_km/s": 1.66, "acoustic_impedance_of_a_polycrystal_in_MRayl": 22.7, "Debye_temperature_from_the_elastic_constants_in_K": 230, "least_lattice_thermal_conductivity_at_300_K_by_Cahill's_model_in_W/(m_K)": 0.48, "lattice_thermal_conductivity_at_300_K_by_Slack's_formula_in_W/(m_K)": null}, "structure": {"cell": {"a": 6.115, "c": 11.967}, "sites": [["Cd", "4a", 0, 0, 0], ["Sn", "4b", 0, 0, 0.5], ["As", "8d", 0.2541, 0.25, 0.125]], "relaxed_in": "r²SCAN+rVV10", "starting_structure": "a calculated one from the Materials Project"}, "notes_on_the_results": {"notes": ["Sound, from the elastic constants by the DFT code's r²SCAN+rVV10: in a polycrystal 4.02 km/s lengthwise and 2.12 in shear, from a bulk modulus of 57.7 GPa, a shear modulus of 25.3 GPa and a density of 5.66 g/cm³. Its acoustic impedance is 22.7 MRayl.", "The three waves' speeds in km/s are 3.75, 2.49 and 2.45 along a; 3.70, 2.49 and 2.49 along c. Over all directions they range from 1.66 to 4.29.", "Debye temperature: 230 K, from a mean speed of 2.34 km/s, which is over the single crystal's directions and weights the slowest waves most.", "Cahill's model gives 0.48 W/(m K) at 300 K for the conductivity that its lattice would have as a glass, which is roughly the least that it could have.", "In r²SCAN+rVV10 it is a metal, whose electrons carry and scatter heat, so Slack's estimate is left out."]}, "run_times": {"this_calculation": ["r²SCAN+rVV10 relaxation in a fixed cell for the elastic constants, 4 runs (8 atoms, 11×11×11 k-mesh): from 2.0 min (6 steps) to 3.3 min (5 steps) on 16 vCPUs (AMD EPYC), summing to 10 min."]}}